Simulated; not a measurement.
{"film": "amorphous Ga–Zn oxide (Ga:Zn = 1:1)", "defect": "an oxygen vacancy", "method": "Plane-wave PAW DFT in VASP 6.6.1, with the potentials In_d, Ga_d_GW, Zn, O and H, at 450 eV, in a periodic amorphous cell of about 72 metal atoms, made self-consistent at the one k-point (¼, ¼, ¼). Each run begins with a rough one in PBEsol, which in a charged cell gives a BRMIX warning, as it starts from neutral atoms. Every run is a single point at a structure that r²SCAN relaxed in our DFT code, in a cell that a learned potential had quenched. A defect's structure is a minimum from a search about one site. It needn't be the lowest there, nor its charge the stable one. The cell has one defect for about 100 O, and a uniform background cancels any charge. Its O are matched to the perfect film's by the least movement, which also names any vacant site, and a distance from the defect is from the nearest of that site and its H. r²SCAN and LAK are meta-GGAs, and HSE06 is a screened hybrid. A quadrupole coupling, as NMR sees it, is C_Q = eQV_zz/h, where V_zz is the largest principal value in size of the electric field gradient at the nucleus, with the atoms at rest and no spin. η is that tensor's asymmetry, from 0 to 1, and near 1 the sign of C_Q means little. Q is 2.85783 for ²H, −25.58 for ¹⁷O, 772 for ¹¹⁵In, 107 for ⁷¹Ga and 122 for ⁶⁷Zn, in mb (Pyykkö, Mol. Phys. 116, 1328, 2018), the last good to 8%. The cores are frozen, so their polarisation is left out. The atoms described are any H, any hydroxyl's O, the nearest metal to any H on metal and, where electrons are trapped, the nearby metal or pair of metals whose spheres gain most s electrons in r²SCAN. Beside an H, those must also match the metals that hold the electrons in our DFT code. If that leaves no O or no metal, the most changed one is added, which is that within 4 Å whose 1s level the defect moves most, up or down. In, Ga and Zn count as bonded to O within 2.65, 2.35 and 2.5 Å, and to H within 2.45, 2.2 and 2.25, and H to O within 1.3.", "film's_making": "The film is modelled by 8 cubic, periodic and stoichiometric cells of 162 atoms, with no surface and no hydrogen of their own. A learned potential cooled each from a melt, at 10 K/ps from 1,900 to 700 K, at no pressure. r²SCAN relaxed the cells to zero pressure, though a cube keeps a shear stress of about 1 GPa, and aged them: it put a vacancy (neutral, and +2) or a proton at each O, or a hydride beside each metal atom, relaxed, undid that and relaxed again, and kept any form that was over 0.04 eV lower with no O–O or metal–metal bond. A wider search can still find lower ones. A sputtered or ALD film isn't made so, and its structure may differ.", "known_errors": "Against PySCF's r²SCAN with all electrons in 11 small molecules, the gradients at In, Ga and Zn were on average 10 to 12% too small with the usual potentials, and 2 to 4% with semicore ones, which free the next s and p shells. With either they were about 4% too small at O, and 3% too large at H. In four cells of amorphous InGaZnO₄, semicore potentials raised In's by 10%, Ga's by 9% and Zn's by 4%. No value here is corrected for that. In five defects' cells with the usual potentials, a cutoff of 600 eV or four k-points moved an element's in r²SCAN by under 1% on average. No larger cell was tried, and no second code has repeated a film.", "lab_check": "Against seven measured couplings of Zn, Ga and O in crystalline oxides and hydroxides, r²SCAN's median miss was 20%, which misses our bar of 15%, LAK's 20% and HSE06's 18%. r²SCAN's were 20 to 26% too small at three Ga, 43% at the one Zn, and up to 17% too large at three O. With semicore potentials, which we tried afterwards, its median miss was 18%. We found none at In or H, or in a film.", "series": "Quadrupole couplings: oxygen vacancies in amorphous Ga–Zn oxide (Ga:Zn = 1:1)", "cell": {"name": "cell 6, site 89", "atoms_with_no_defect": "Ga36 Zn36 O90", "side_Å": 12.66, "film's_density_g/cm³": 5.17}, "charge": "+2", "metals_about_the_vacant_site_in_the_perfect_film": "Ga2Zn", "atoms_within_4_Å_of_the_defect_or_described_below,_by_their_numbers_in_this_cell,_xyz_in_Å": "the vacant site: 0.00 0.00 0.00; Zn 45: 0.01 1.27 -2.16; Ga 6: 0.64 -2.82 0.03; O 128: 2.88 -0.26 0.18; O 103: 1.83 0.76 -2.16; Ga 13: -1.73 0.87 2.21; Zn 37: -2.47 -1.59 -0.19; O 136: -1.14 -2.79 0.06; O 157: -2.50 -0.66 1.58; O 114: 1.29 -2.18 1.68; Ga 15: 2.57 -0.83 -1.54; O 100: 1.54 -2.34 -1.46; O 116: -1.24 2.50 1.64; O 135: -0.45 -0.05 3.24; O 139: -2.71 -0.59 -1.82; O 92: -1.61 2.22 -1.99; O 79: -0.38 -0.08 -3.42; O 147: 1.90 2.53 1.54; Ga 22: 3.10 1.57 0.59; Ga 12: 0.14 -1.79 3.08; Ga 30: -1.68 -1.28 -3.21; Ga 32: -3.18 1.18 -1.89; Zn 67: 3.09 -1.46 1.89", "about_this_form": ["A wider search in r²SCAN has since found a lower form at this site and charge.", "The film doesn't go back once this defect is undone, so its changes include a lasting rearrangement."], "nuclei": [{"nucleus": "¹⁷O of atom 147", "is": "the most changed O within 4 Å", "neighbours_(and_how_many_O_each_metal_has)": "Ga at 1.81 Å (4 O), Ga at 1.84 Å (4 O), Zn at 2.11 Å (4 O)", "from_the_defect_Å": 3.52, "in_the_perfect_film": "Ga at 1.86 Å (4 O), Ga at 1.89 Å (4 O), Ga at 1.89 Å (4 O)", "moved_from_there_Å": 0.76, "in_the_perfect_film_in_r²SCAN": {"C_Q_MHz": 5.98, "η": 0.1}, "C_Q_MHz": {"r²SCAN": 4.48, "LAK": 4.1, "HSE06": 4.65}, "η": {"r²SCAN": 0.59, "LAK": 0.59, "HSE06": 0.62}}, {"nucleus": "⁶⁷Zn of atom 45", "is": "the most changed metal within 4 Å", "neighbours": "O at 1.88, 1.89 and 1.90 Å; nearest metal Zn at 2.80 Å", "from_the_defect_Å": 2.51, "in_the_perfect_film": "O at 1.92, 1.99, 1.99 and 2.03 Å; nearest metal Zn at 2.98 Å", "moved_from_there_Å": 0.57, "in_the_perfect_film_in_r²SCAN": {"C_Q_MHz": 24.6, "η": 0.19}, "C_Q_MHz": {"r²SCAN": 51.7, "LAK": 52.1, "HSE06": 52.6}, "η": {"r²SCAN": 0.35, "LAK": 0.33, "HSE06": 0.4}}], "other_atoms_within_4_Å": {"columns": "the atom (and its neighbours), its distance from the defect in Å, C_Q in MHz in the perfect film in r²SCAN, the same here in r²SCAN, LAK and HSE06, and η here in r²SCAN", "rows": ["Ga 6 (4 O) 2.89 -14.3 -22.3 -22.3 -23.4 0.91", "O 128 (Ga2Zn) 2.90 5.03 4.66 4.32 4.81 0.58", "O 103 (Ga2Zn) 2.94 5.18 6.35 6.06 6.47 0.31", "Ga 13 (4 O) 2.94 -14.8 -33.8 -33.8 -35.2 0.88", "Zn 37 (4 O) 2.95 -17.0 24.0 24.4 -24.7 0.99", "O 136 (GaZn2) 3.01 4.19 4.57 4.30 4.73 0.60", "O 157 (GaZn3, was Zn4) 3.03 -3.38 3.37 3.23 3.41 0.32", "O 114 (Ga2Zn, was Ga2Zn2) 3.04 2.59 5.40 5.04 5.58 0.69", "Ga 15 (4 O) 3.11 13.1 15.1 15.0 15.7 0.43", "O 100 (Ga2Zn) 3.16 4.82 5.35 4.90 5.59 0.60", "O 116 (GaZn2, was GaZn3) 3.24 -4.25 4.63 4.37 4.69 0.64", "O 135 (Ga2Zn) 3.28 5.25 -5.24 -4.96 -5.41 0.92", "O 139 (Ga2Zn) 3.32 4.54 4.43 4.10 4.63 0.63", "O 92 (Ga2Zn) 3.39 5.93 5.82 5.47 5.99 0.26", "O 79 (GaZn2) 3.44 5.24 5.29 4.94 5.46 0.85", "Ga 22 (4 O) 3.52 -17.3 23.8 23.7 24.7 0.39", "Ga 12 (4 O) 3.56 12.2 15.5 15.5 16.0 0.34", "Ga 30 (4 O) 3.84 -11.4 -18.2 -18.2 -19.0 0.82", "Ga 32 (4 O) 3.88 -4.2 -6.6 -6.6 -6.9 0.30", "Zn 67 (4 O) 3.90 35.1 35.6 36.4 35.7 0.22"]}, "run_times": ["r²SCAN ground state, with core levels and field gradients, in VASP, 2 runs (161 to 162 atoms): 340 to 529 s each on 16 vCPUs (AMD EPYC, Intel Xeon).", "LAK ground state, with core levels and field gradients, in VASP (161 atoms): 719 s on 16 vCPUs (Intel Xeon).", "HSE06 ground state, with core levels and field gradients, in VASP (161 atoms): 2,815 s on 16 vCPUs (Intel Xeon)."]}